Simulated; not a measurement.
{"formula": "Ca2Pt3ZnAl4", "space_group": "P-4m2", "property": "optical response and colour of a metal", "method": {"name": "r²SCAN", "program": "dft", "known_error": "In our tests on 21 metals, its reflectance near 633 nm missed the measured one by 4 percentage points in the median, but by 19 to 28 in copper, TiN and AuAl₂, and in an earlier test by 38 in VN."}, "notes": ["The spectrum is that of independent particles, without local fields or spin–orbit coupling. The free electrons' damping isn't calculated, but taken as 0.1 eV. The transitions between bands are smeared by 0.1 eV, and their lifetimes, which would smooth peaks and dips, are left out.", "A reflectance is a flat surface's at normal incidence, and the colour is that of its mirror reflection in daylight. They and ε are means over polarisations. The film is free-standing and has that mean ε, and the sunlight is AM1.5G. The sphere is far smaller than the wavelength, and a value for a range is a mean over photon energy.", "The lowest plasmon is taken as the first energy at which ε₁ rises through zero with an ε₂ under 2, or under 5 if that zero is sharp. The strongest peak of energy loss can lie far higher. Over 8 eV ε₁ often grazes zero, so the plasmon can be many eV wide, and another zero could have counted. Its energy hasn't been tested against measurement."], "structure": {"cell": {"a": 4.2, "c": 10.621}, "sites": [["Ca", "2g", 0, 0.5, 0.2496], ["Pt", "1a", 0, 0, 0], ["Pt", "2g", 0, 0.5, 0.6324], ["Zn", "1b", 0.5, 0.5, 0], ["Al", "1c", 0.5, 0.5, 0.5], ["Al", "1d", 0, 0, 0.5], ["Al", "2g", 0, 0.5, 0.8674]], "relaxed_in": "r²SCAN", "starting_structure": "a calculated one from the Alexandria database"}, "values": {"unscreened_plasma_energy_of_free_electrons_eV": 5.06, "least_unscreened_plasma_energy_over_polarisations_eV": 3.46, "polarisation_of_plasmon_and_onset": "across c", "lowest_plasmon_eV": 14.11, "interband_onset_eV": null, "reflectance_percent": {"450 nm": 63, "550 nm": 72, "633 nm": 72, "650 nm": 72}, "permittivity_at_633_nm": {"ε1": -15, "ε2": 15}, "interband_ε2": {"0.5 eV": 78, "0.75 eV": 50, "1 eV": 46, "1.25 eV": 37, "1.5 eV": 21, "2 eV": 14, "3 eV": 5.1, "5 eV": 6.7}, "plasmonic_quality_−ε1/ε2_at_633_nm": 1.0, "colour_CIELAB": {"L*": 88, "a*": -2, "b*": 7, "C*": 7}, "sunlight_absorbed_by_an_opaque_piece_percent": 28, "daylight_through_a_10_nm_film_percent": 32, "width_of_hyperbolic_range_eV": 0.0, "absorption_of_a_small_sphere_in_water_um2_per_um3": {"400 to 700 nm": 27, "700 to 1350 nm": 3.5}, "mean_interband_ε2_from_800_to_2500_nm": 44}, "ground_state": {"method": "r²SCAN", "program": "dft", "energy_above_hull_meV_per_atom": 34, "magnetic_order": "none"}, "notes_on_the_results": {"notes": ["The free electrons' plasma energy is 5.06 eV (5.7 across c and 3.5 along c). The plasmon is given for light polarised across c, where the crystal conducts best. That polarisation's ε₁ first rises through zero at 4.29 eV, but with an ε₂ of 5.0 that is too damped to count as a plasmon. The lowest zero that is sharp, or has little loss, is the plasmon at 14.11 eV. By axis, the lowest plasmons are: none under 8 eV (a zero at 4.29 eV is too damped) across c and 3.37 eV along c.", "Up to 8 eV, the mean ε₂ of the transitions between bands has a local peak of 6.7 at 4.9 eV. For light polarised across c, the ε₂ of the transitions between bands is already over 1 at 0.3 eV, the lowest energy that is looked at, so no onset is given. A clear window, in which it stays under 1 just above the plasmon, is looked for only where the plasmon lies under 5 eV.", "At 633 nm, depending on the polarisation, it reflects 71% across c and 76% along c, a contrast of 5 points.", "Between 0.5 and 5 eV, a small sphere of it in water absorbs with its most prominent peak at 3.20 eV, where its cross-section for each volume is 81 μm² per μm³ and ε is −2.3 + 3.1i for the polarisation that absorbs most. The sphere's plasmon needs ε₁ near −3.5 and a small ε₂.", "From 3.37 eV to 4.23 eV, ε₁ is negative for one polarisation and positive for another, and that is the widest of several such stretches. But to count as hyperbolic it has to be larger in size than ε₂ in both, and no such range is 0.05 eV wide. Within that stretch it comes nearest at 3.45 eV, where ε is −1.6 + 5.2i across c and 1.1 + 3.5i along c."]}, "run_times": {"this_property": ["r²SCAN single point with independent-particle optics (10 atoms, 324 k-points, 162-point k-mesh for the optics, 134 bands, k·p interpolation between the k-points): 1.9 min on 4 vCPUs (AMD EPYC)."]}}